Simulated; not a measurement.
{"formula": "Li3NpBr8", "space_group": "C2/m", "property": "relaxed structure and formation energy", "method": {"name": "r²SCAN+rVV10", "program": "dft", "known_error": "On compounds of Pa to Cm in our tests, with or without rVV10, it missed over 50 measured formation enthalpies by 0.07 to 0.08 eV per atom and 147 volumes by 2.2% on average."}, "notes": ["A learned potential took the relaxation's first steps, and DFT finished it. No distortion of lower symmetry was looked for, except any that an order of spins or orbitals brings, so the crystal may be unstable against one.", "The hull is built from a list of measured and predicted phases of these elements, in the same method. Most of those were relaxed by a learned potential and then loosely by DFT, which in a few left the potential's cell as it was.", "In our tests the cohesive energies of Th to Cm missed by up to 1 eV per atom.", "A label such as Li1 counts that element's sites, in the structure's order.", "The formation energy is relative to bcc Li, α-Np and solid Br₂.", "Our list of phases has no other structure of this formula, so none was compared.", "A partly filled 5f shell has several states in r²SCAN, and a calculation can end in one that is up to 0.1 eV per atom above the lowest, with another gap and another ranking of the magnetic orders.", "The moments on neptunium are the spins alone, without the orbital moment, which opposes the spin and is usually as large or larger. The real moments on neptunium, and their order, may be quite different, or they may vanish.", "Neptunium has no stable isotope, so this crystal is radioactive.", "r²SCAN+rVV10 can choose the wrong magnetic order, or give one to a crystal that really has none."], "caution": "Some of these results are doubtful; see the notes after them.", "structure": {"cell": {"a": 13.651, "b": 7.89, "c": 7.684, "beta": 126.75}, "sites": [["Li", "2a", 0, 0, 0], ["Li", "4e", 0.25, 0.25, 0], ["Np", "2b", 0, 0.5, 0], ["Br", "4i", 0.233, 0, 0.1998], ["Br", "4i", 0.253, 0, 0.7424], ["Br", "8j", 0.0077, 0.2635, 0.2592]], "relaxed_in": "r²SCAN+rVV10", "before_relaxation": {"source": "a calculated one from the Alexandria database", "space_group": "C2/m", "cell": {"a": 14.061, "b": 8.114, "c": 8.318, "beta": 124.95}, "sites": [["Li", "2a", 0, 0, 0], ["Li", "4e", 0.25, 0.25, 0], ["Np", "2b", 0, 0.5, 0], ["Br", "4i", 0.2233, 0, 0.1673], ["Br", "4i", 0.2655, 0, 0.7661], ["Br", "8j", 0.0018, 0.2673, 0.2342]]}}, "values": {"formation_energy_eV_per_atom": -1.467, "energy_above_hull_meV_per_atom": 95, "cohesive_energy_eV_per_atom": 3.27, "band_gap_eV": 0.42, "gap_is_direct": false, "least_direct_gap_eV": 0.45, "density_g_per_cm3": 4.49, "volume_Å3_per_atom": 27.63, "magnetic_order": "ferrimagnetic", "kind_of_order_is_decided_in_this_method": true, "net_moment_μB_per_formula_unit": 0.0, "dimensions_of_bonding": 2, "is_polar": false, "nearest_neighbours_Å": {"Li–Br": 2.58, "Np–Br": 2.69}, "neighbours": {"Li1": "6 Br (2 at 2.58 and 4 at 2.84 Å) [LiBr₆ octahedron, uneven bonds, angles 86 to 94°]", "Li2": "6 Br (2 at 2.59, 2 at 2.81 and 2 at 2.82 Å) [LiBr₆ octahedron, angles 86 to 94°]", "Np": "6 Br (4 at 2.69 and 2 at 2.70 Å) [NpBr₆ octahedron]", "Br1": "3 Li (1 at 2.58 and 2 at 2.59 Å)", "Br2": "1 Np at 2.70 Å and 2 Li at 2.81 Å", "Br3": "1 Np at 2.69 Å and 2 Li at 2.82 and 2.84 Å"}, "shortest_distances_of_other_pairs_Å": {"Li–Li": 3.94, "Li–Np": 3.94}, "lowest_mixture_of_other_formulas": [{"formula": "Li2NpBr6", "space_group": "P-31c", "share_of_atoms": 0.75, "formation_energy_eV_per_atom": -1.696, "structure_is_by_analogy": true}, {"formula": "LiBr", "space_group": "Fm-3m", "share_of_atoms": 0.167, "formation_energy_eV_per_atom": -1.736, "structure_is_from": "the Materials Project"}, {"formula": "Br2", "share_of_atoms": 0.083}], "energy_above_that_mixture_meV_per_atom": 95}, "notes_on_the_results": {"notes": ["The crystal's structure is within 0.1 Å of space group R-3m.", "Through its 6 Br, each Li shares edges with 4 Li and 2 Np. Through its 6 Br, Np shares edges with 6 Li.", "The strongest bonds, judged by their lengths, form layers, and the shortest contact between those is Br–Br at 3.80 Å.", "Its opposed Np moments are equal, as in an antiferromagnet, and it counts as ferrimagnetic only because the cell that was calculated lacks the symmetry that relates their sites in the structure that is given.", "In its magnetic order, a distortion shifts atoms by up to 0.02 Å, which is averaged out in the structure that is given.", "The band gap runs from the top of the valence bands in the spin of the negative moments to the bottom of the conduction bands in the other. Its gap is called direct or indirect in the zone of the magnetic cell, which is twice as large as the crystal's primitive cell and folds its bands. r²SCAN puts the filled 5f levels of neptunium too high and the empty ones too low, so the real gap may be much wider than r²SCAN's, as it was by 1.5 to 2 eV in our tests of three dioxides.", "Its bands and formation energy have no values with spin–orbit coupling, since the further runs for that didn't find the crystal's gap again, even without the coupling. In r²SCAN+rVV10 their gaps are 0.23 eV with it and 0.26 eV without it, on their own k-mesh."]}, "run_times": {"relaxation_and_ground_state": ["The learned potential PET-OMat, first guess at the structure, which DFT may not use (12 atoms): 9 s on 4 vCPUs (Intel Xeon).", "r²SCAN+rVV10 single point, 2 runs (12 atoms): 44 s (48 k-points, light settings) and 2.3 min (3×3×3 k-mesh, spin-polarised) on 4 vCPUs (Intel Xeon).", "r²SCAN+rVV10 single point, 16 runs (spin-polarised): from 23 s (12 atoms, 48 k-points, light settings) to 2.5 min (24 atoms, 64 k-points) on 16 vCPUs (Intel Xeon), summing to 13 min.", "r²SCAN+rVV10 relaxation, 5 runs (spin-polarised): from 63 s (12 atoms, 60 k-points, 2 steps) to 17 min (24 atoms, 64 k-points, 6 steps) on 16 vCPUs (Intel Xeon), summing to 29 min.", "r²SCAN+rVV10 relaxation, 2 runs (24 atoms, spin-polarised): 2.9 min (64 k-points, 2 steps) and 8.8 min (30 k-points, 11 steps) on 32 vCPUs (Intel Xeon).", "r²SCAN+rVV10 single point with band energies, 4 runs (24 atoms, spin-polarised): from 2.0 min (64 k-points, bands at 30 k-points) to 7.3 min (64 k-points, bands at 78 k-points) on 16 vCPUs, summing to 19 min.", "r²SCAN+rVV10+SOC single point with band energies, 2 runs (24 atoms, 24 k-points): 7.6 min (bands at 15 k-points) and 30 min (with a search for the band edges over many further k-points) on 16 vCPUs (Intel Xeon).", "Together these used 33 vCPU-hours."]}}